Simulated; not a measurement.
{"formula": "Sc4Zn3Si", "space_group": "R-3m", "property": "magnetic ground state among collinear orders", "method": {"name": "r²SCAN", "program": "dft", "known_error": "On metals with no moment on V to Ni or in an f shell in our tests, it told rightly whether a magnet has a net moment or is an antiferromagnet in 4 of 7, gave moments to 7 of 18 that have no magnetic order, and made weak magnets' moments several times too large. Its competing phases and elements may have used any of our builds. Put on one zero, their energies agreed within 0.13 meV per atom in nine of ten, but about one magnetic run in fifty ended in another state."}, "values": {"magnetic_order": "none", "kind_of_order_is_decided_in_this_method": true, "net_moment_μB_per_formula_unit": 0.0}, "structure": {"cell": {"a": 4.674, "c": 22.975}, "sites": [["Sc", "6c", 0, 0, 0.1266], ["Sc", "6c", 0, 0, 0.3772], ["Zn", "3a", 0, 0, 0], ["Zn", "6c", 0, 0, 0.2564], ["Si", "3b", 0, 0, 0.5]], "relaxed_in": "r²SCAN", "starting_structure": "a calculated one from the Alexandria database"}, "ground_state": {"method": "r²SCAN", "program": "dft", "energy_above_hull_meV_per_atom": 59}, "notes_on_the_results": {"notes": ["No lower state came from starting with parallel or opposed spins. The first, coarse run had moments, which died in the relaxation."]}}